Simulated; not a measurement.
{"formula": "MgHfO3", "space_group": "Cmcm", "property": "band gap under pressure", "method": {"name": "r²SCAN, from cells of slightly less and more volume with the shape and atoms relaxed, at 0 K", "program": "dft", "known_error": "In our tests of r²SCAN on nine mostly stiff crystals without moments, the gap's dE/d ln V was on average 1.0 eV from the measured one and its dE/dP 7 meV per GPa, though a soft crystal's error per GPa can be many times that."}, "notes": ["The slopes leave out spin–orbit coupling, which can change them.", "The remaining notes are on the crystal's structure and ground state.", "The gap in r²SCAN is typically 20 to 30% too narrow, by our tests."], "caution": "Some of these results are doubtful; see the notes after them.", "structure": {"cell": {"a": 7.812, "b": 7.741, "c": 7.769}, "sites": [["Mg", "4c", 0, 0.0193, 0.25], ["Mg", "4c", 0, 0.4533, 0.25], ["Hf", "8d", 0.25, 0.25, 0], ["O", "8e", 0.3366, 0, 0], ["O", "8f", 0, 0.1694, 0.569], ["O", "8g", 0.1671, 0.2296, 0.25]], "relaxed_in": "r²SCAN", "starting_structure": "a guess, made by putting other elements into another crystal's structure, and relaxing or resizing it with learned potentials"}, "values": {"gap_slope_with_pressure_meV_per_GPa": 21.3, "gap_slope_with_log_volume_eV": -3.86, "least_direct_gap_slope_with_log_volume_eV": -3.86, "hydrostatic_bulk_modulus_GPa": 181}, "ground_state": {"method": "r²SCAN", "program": "dft", "energy_above_hull_meV_per_atom": 201, "band_gap_eV": 3.73, "band_gap_with_spin_orbit_eV": 3.73, "magnetic_order": "none"}, "notes_on_the_results": {"notes": ["With 2% less and more volume (steps of 0.02 in ln V), and the shape and atoms relaxed, the pressure changes by +3.78 and −3.46 GPa, which is a bulk modulus of 181 GPa. Each 1% of volume changes a by 0.34%, b by 0.32% and c by 0.34%.", "The r²SCAN gap changes by +78 meV when squeezed and by −77 meV when stretched, so dE/d ln V is −3.86 eV and dE/dP is 21.3 meV per GPa.", "The gap stays direct, so the least direct gap has nearly the same slope.", "A small strain leads to a lower energy, so the structure may be unstable, and these results are for it with its symmetry kept.", "The remaining notes are on the crystal's structure and ground state.", "Another structure of this formula, one from Alexandria in space group R3c, lies 169 meV per atom below the crystal."]}, "run_times": {"this_property": ["r²SCAN relaxation in a fixed cell, 6 runs (20 atoms, 150 k-points): from 10 s (4 steps) to 47 s (3 steps) on 16 vCPUs, summing to 2.0 min.", "r²SCAN single point with band energies, 3 runs (20 atoms, bands at 40 k-points): from 22 s (36 k-points) to 28 s (32 k-points) on 4 vCPUs (Intel Xeon), summing to 76 s.", "Together these used 37 vCPU-minutes."]}}